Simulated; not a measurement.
{"formula": "Fe4CoAl2", "space_group": "R-3m", "property": "vacancy", "of": {"defect": "Co vacancy", "charge": 0}, "method": {"name": "r²SCAN supercell, relaxed in a fixed cell", "program": "dft", "known_error": "In 25 pure metals the vacancy's energy was 0.3 eV from the measured one on average and up to 1.1 eV off; no alloy or metallic compound was checked, and of magnetic compounds only two oxides, whose O vacancies were 0.3 and 0.9 eV too high."}, "notes": ["It is in a ferromagnetic supercell of 77 atoms that repeats every 10.3 Å.", "In the compound the chemical potential of Co is at most its element's, and wherever it is lower, the vacancy costs less by as much.", "The remaining notes are on the crystal's structure and ground state.", "r²SCAN puts the magnetic metals Cr, Fe and Co too low in energy beside many of their compounds, so one that has been made can seem unstable, most of all where that element is among its competing phases.", "r²SCAN can give a metal moments that are too large, or that the real one lacks, and can choose the wrong order."], "values": {"formation_energy_with_its_atom_put_in_its_element_eV": 1.51, "the_same_with_no_atom_moved_eV": 1.57, "element_as": "ferromagnetic fcc Co (space group Fm-3m, lower in r²SCAN than its usual form)", "change_of_net_moment_muB": -0.8}, "structure": {"cell": {"a": 4.079, "c": 17.462}, "sites": [["Fe", "6c", 0, 0, 0.1369], ["Fe", "6c", 0, 0, 0.4339], ["Co", "3a", 0, 0, 0], ["Al", "6c", 0, 0, 0.2844]], "relaxed_in": "r²SCAN", "starting_structure": "a calculated one from the Alexandria database"}, "ground_state": {"method": "r²SCAN", "program": "dft", "energy_above_hull_meV_per_atom": 54, "magnetic_order": "ferromagnetic"}, "notes_on_the_results": {"notes": ["Relaxing moves the nearest atoms: 2 Fe by 0.03 Å inwards; 6 Al by under 0.01 Å.", "A learned potential (PET-OMat) gave DFT its first guess, and found no other low minimum by pushing the atoms around this vacancy."]}, "run_times": {"this_property": ["The learned potential PET-OMat, relaxations of a supercell with a vacancy (76 atoms, 1 defect position): 27 s on 16 vCPUs (AMD EPYC).", "r²SCAN relaxation in a fixed cell, 2 runs (3×3×3 k-mesh, spin-polarised): 2.8 min (77 atoms, 4 steps) and 4.4 min (76 atoms, 6 steps) on 16 vCPUs (Intel Xeon).", "r²SCAN single point, 2 runs (7 atoms, spin-polarised): 88 s (297 k-points) and 2.8 min (1,980 k-points) on 4 vCPUs.", "r²SCAN single point, 2 runs (76 atoms, spin-polarised): 99 s (3×3×3 k-mesh) and 21 min (180 k-points) on 16 vCPUs.", "Together these used 8.4 vCPU-hours.", "Its runs, timed or not, include those on the perfect crystal, but not any shared ones behind its element's energy."]}}